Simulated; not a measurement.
{"formula": "Cs2WF6", "space_group": "P-3m1", "property": "magnetic ground state among collinear orders", "method": {"name": "r²SCAN+U (U = 3 eV on W)", "program": "dft", "known_error": "On oxides and halides with a U in our tests, it told rightly whether a magnet has a net moment or is an antiferromagnet in 158 of 184, missed measured ordered moments by 0.3 μB on average, and gave an order to 10 of 11 that really have none. Its competing phases and elements may have used any of our builds. Put on one zero, their energies agreed within 0.13 meV per atom in nine of ten, but about one magnetic run in fifty ended in another state."}, "notes": ["The moments are spins alone, and a site's is that within a sphere whose radius is about 0.4 of its atom's shortest bond. That holds only a third to three quarters of a 4d or 5d ion's spin.", "The values with spin–orbit coupling rest on a further run, with no atom moved and the spins started along c. All the others leave it out.", "The gap in r²SCAN+U may be too narrow, but a U on Mo or W can also open a gap in a crystal that is really a metal.", "The magnetic orders were compared without spin–orbit coupling, which is strong on W, and can change which is lowest."], "caution": "Some of these results are doubtful; see the notes after them.", "structure": {"cell": {"a": 6.288, "c": 5.029}, "sites": [["Cs", "2d", "1/3", "2/3", 0.2978], ["W", "1a", 0, 0, 0], ["F", "6i", 0.15, 0.85, 0.7765]], "relaxed_in": "r²SCAN+U (U = 3 eV on W)", "starting_structure": "a calculated one, made by putting other elements into a structure from the Materials Project or the Crystallography Open Database and relaxing it with the learned potential PET-OMat"}, "values": {"magnetic_order": "ferromagnetic", "kind_of_order_is_decided_in_this_method": false, "net_moment_μB_per_formula_unit": 2.0, "magnetisation_T": 0.14, "site_moments_μB": {"W": 0.95, "F": 0.03}, "with_spin_orbit": {"sizes_of_spin_moments_μB": {"W": 0.92}, "net_spin_moment_μB_per_formula_unit": 1.93}, "without_it_on_the_same_k_points": {"sizes_of_spin_moments_μB": {"W": 0.95}, "net_spin_moment_μB_per_formula_unit": 2.0}, "list_of_orders": [{"order": "spins opposed in none of the W–W pairs at 5.03 Å and 2/3 at 6.29 Å", "energy_meV_per_magnetic_atom": -0.1}, {"order": "spins opposed in all of the W–W pairs at 5.03 Å and 2/3 at 6.29 Å", "energy_meV_per_magnetic_atom": -0.1}, {"order": "parallel spins", "energy_meV_per_magnetic_atom": 0}, {"order": "spins opposed in all of the W–W pairs at 5.03 Å and none at 6.29 Å", "energy_meV_per_magnetic_atom": 0.0}]}, "ground_state": {"method": "r²SCAN+U", "program": "dft", "energy_above_hull_meV_per_atom": 0}, "notes_on_the_results": {"notes": ["By their coarse meshes of k-points, the list's energies can be several meV off.", "The lowest orders that were compared lie within 1 meV per magnetic atom of each other, so in this method the crystal would order only below about 10 K, if at all, unless other pairs of spins couple more strongly.", "The lowest calculated mixture of competing phases rests on the fitted energy of W, with which that metal's compounds are usually off by 0.1 eV for each of its atoms, and seldom by over 0.3. Alloys and other metal-rich compounds of W are left out in r²SCAN+U, and one of them might lower the mixture.", "The magnetic order is undecided, since the lowest states are too close to rank with confidence. One of them has opposed spins and no net moment, and the values are for another.", "No state is clearly lower than this one, of those found from five collinear starts. The list's distances and energies, per W, are from rougher runs with fewer k-points, on the structure relaxed from parallel spins. With the full k-points, and relaxed only where that promised a gain, the best other state lies 0.1 meV per W lower. That is so slight that parallel spins are shown by convention. In the rougher runs, an opposed order at −0.1 meV per W has a gap in r²SCAN+U that is 0.11 eV wider than parallel spins'. The list leaves out the state without moments, which lies at +2184.", "The electrons with a U may settle in several states, and this is the lowest that a search found in this cell."]}}